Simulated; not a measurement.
{"formula": "TlMnCl3", "space_group": "Pm-3m", "property": "relaxed structure and ground state", "method": {"name": "r²SCAN+rVV10", "program": "dft", "spin_orbit_shift_from": {"band gap": "r²SCAN+rVV10+SOC", "formation energy": "r²SCAN+rVV10+SOC"}, "in_general": "The crystal is relaxed with density functional theory in a plane-wave PAW code, using r²SCAN+rVV10, with spin. That is r²SCAN, a meta-GGA functional, with the nonlocal rVV10 term for dispersion forces. DFT starts from a learned potential's guess (PET-MAD or PET-OMat) where that lies near the starting structure, and from the starting structure too where the guess goes far. A few collinear magnetic orders are tried wherever a moment survives, and the relaxation keeps the starting symmetry unless such an order lowers it. All this is at 0 K, for perfectly ordered crystals, without zero-point energy, spin–orbit coupling or a Hubbard U."}, "values": {"volume_Å3_per_atom": 24.46, "density_g_per_cm3": 4.96, "formation_energy_eV_per_atom": -1.516, "cohesive_energy_eV_per_atom": 3.47, "band_gap_eV": 3.56, "least_direct_gap_eV": 3.56, "formation_energy_with_spin_orbit_eV_per_atom": -1.476, "band_gap_with_spin_orbit_eV": 3.31, "magnetic_order": "antiferromagnetic", "net_spin_moment_μB_per_formula_unit": 0.0, "largest_atomic_spin_moment_μB": 4.34}, "structure": {"cell": {"a": 4.964}, "sites": [["Tl", "1a", 0, 0, 0], ["Mn", "1b", 0.5, 0.5, 0.5], ["Cl", "3c", 0, 0.5, 0.5]], "relaxed_in": "r²SCAN+rVV10", "starting_structure": "a calculated one from the Materials Project", "before_relaxation": {"space_group": "Pm-3m", "cell": {"a": 5.069}, "sites": [["Tl", "1a", 0, 0, 0], ["Mn", "1b", 0.5, 0.5, 0.5], ["Cl", "3c", 0, 0.5, 0.5]]}}, "notes_on_the_results": {"notes": ["Relaxed TlMnCl₃: space group Pm-3m, 5 atoms in the primitive cell, 24.46 Å³ per atom, 4.96 g/cm³", "Neighbours: Tl has 12 Cl at 3.51 Å [TlCl₁₂ cuboctahedron]. Mn has 6 Cl at 2.48 Å [MnCl₆ octahedron]. Cl has 2 Mn at 2.48 Å (180° apart) and 4 Tl at 3.51 Å.", "Formation energy: −1.516 eV per atom, from hcp Tl (space group P6_3/mmc), antiferromagnetic δ-Mn (space group Im-3m, lower in r²SCAN+rVV10 than its usual form) and Cl₂ molecules.", "Magnetism: antiferromagnetic, with no net moment. Spins are opposed in all of the Mn–Mn pairs at 4.96 Å and in none at 7.02 Å. The spins form alternating (111) layers, 2.9 Å apart. The pairs that Cl bridges at over 140° are Mn–Cl–Mn at 4.96 Å (180°), all opposed. The moments within atomic spheres, whose radii are about 0.4 of each atom's shortest bond and so grow with it, are Mn ±4.34 μB.", "This is the lowest state found from four collinear starts. On the structure relaxed from parallel spins, rougher runs with fewer k-points give the states these energies in meV per Mn, by the share of Mn–Mn pairs that are opposed: this order (all at 4.99 Å), −80; 2/3 at 4.99 Å, −58; 1/3 at 4.99 Å, −32; parallel, 0. With each relaxed and with the full k-points, this state lies 83 meV per Mn below parallel spins.", "Band gap (r²SCAN+rVV10): 3.56 eV, direct. That is in the zone of the magnetic cell, which is twice as large as the crystal's primitive cell and folds its bands.", "Band gap in r²SCAN+rVV10, with spin–orbit coupling: 3.31 eV, against 3.56 eV without it.", "Spin moments in μB with the coupling (and without it, on the same k-mesh), started from the ground state's own along c: Mn 4.34 (4.35). Orbital moments aren't counted.", "In r²SCAN+rVV10 the coupling raises the formation energy by 0.040 eV per atom, to −1.476."]}, "run_times": {"this_calculation": ["The learned potential PET-OMat, first guess at the structure, which DFT may not use (5 atoms): 7 s on 4 vCPUs (AMD EPYC).", "r²SCAN+rVV10 single point, 7 runs (spin-polarised): from 3 s (5 atoms, 4×4×4 k-mesh, light settings) to 5 s (5 atoms, 5×5×5 k-mesh) on 4 vCPUs (AMD EPYC), summing to 28 s.", "r²SCAN+rVV10 relaxation (5 atoms, 5×5×5 k-mesh, spin-polarised, 4 steps): 7 s on 4 vCPUs (AMD EPYC).", "r²SCAN+rVV10 relaxation, 3 runs (spin-polarised): from 5 s (5 atoms, 500 k-points, 2 steps) to 7 s (10 atoms, 6×6×6 k-mesh, 2 steps) on 16 vCPUs, summing to 19 s.", "r²SCAN+rVV10 single point with band energies (10 atoms, 6×6×6 k-mesh, bands at 20 k-points, spin-polarised): 7 s on 16 vCPUs (Intel Xeon).", "r²SCAN+rVV10 single point with band energies (10 atoms, 6×6×6 k-mesh, bands at 3 k-points, spin-polarised): 8 s on 4 vCPUs (AMD EPYC).", "r²SCAN+rVV10+SOC single point with band energies (10 atoms, 3×3×3 k-mesh, bands at 6 k-points): 76 s on 4 vCPUs (AMD EPYC).", "r²SCAN+rVV10+SOC single point with band energies (10 atoms, 3×3×3 k-mesh, with a search for the band edges over many further k-points): 91 s on 16 vCPUs (AMD EPYC).", "Together these used 40 vCPU-minutes."]}}